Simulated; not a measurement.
{"formula": "Ti6Nb3Zn", "space_group": "P2_1/m", "property": "relaxed structure and formation energy", "method": {"name": "r²SCAN", "program": "dft", "known_error": "On alloys and other crystals with few anions or none in our tests, it missed measured formation enthalpies by 0.05 eV per atom and volumes by 1.5% on average. Its competing phases and elements may have used any of our builds. Put on one zero, their energies agreed within 0.13 meV per atom in nine of ten, but about one magnetic run in fifty ended in another state."}, "notes": ["The hull is built from a list of measured and predicted phases of these elements, in the same method. Most of those were relaxed by a learned potential and then loosely by DFT, which in a few left the potential's cell as it was.", "In our tests the cohesive energies of 22 transition metals missed by 0.4 eV per atom on average, and a compound carries its elements' errors in proportion.", "The states at the Fermi level are averaged over about 0.1 eV.", "A label such as Ti1 counts that element's sites, in the structure's order.", "The formation energy is relative to ω-Ti (lower in r²SCAN than its usual form), bcc Nb and hcp Zn.", "Our list of phases has no other structure of this formula, so none was compared.", "r²SCAN can give a metal moments that are too large, or that the real one lacks, and can choose the wrong order."], "structure": {"cell": {"a": 7.882, "b": 4.636, "c": 9.912, "beta": 107.66}, "sites": [["Ti", "2e", 0.0444, 0.25, 0.4028], ["Ti", "2e", 0.2534, 0.25, 0.9975], ["Ti", "2e", 0.3441, 0.25, 0.3066], ["Ti", "2e", 0.4425, 0.25, 0.6103], ["Ti", "2e", 0.6457, 0.25, 0.1964], ["Ti", "2e", 0.8599, 0.25, 0.8055], ["Nb", "2e", 0.1538, 0.25, 0.7051], ["Nb", "2e", 0.7342, 0.25, 0.4997], ["Nb", "2e", 0.9525, 0.25, 0.103], ["Zn", "2e", 0.5585, 0.25, 0.8964]], "relaxed_in": "r²SCAN", "before_relaxation": {"source": "a calculated one from the Alexandria database", "space_group": "P2_1/m", "cell": {"a": 7.742, "b": 4.704, "c": 9.908, "beta": 108.15}, "sites": [["Ti", "2e", 0.0442, 0.25, 0.4035], ["Ti", "2e", 0.2503, 0.25, 0.9959], ["Ti", "2e", 0.3438, 0.25, 0.3044], ["Ti", "2e", 0.4456, 0.25, 0.6121], ["Ti", "2e", 0.6485, 0.25, 0.1965], ["Ti", "2e", 0.8591, 0.25, 0.803], ["Nb", "2e", 0.1517, 0.25, 0.7032], ["Nb", "2e", 0.7247, 0.25, 0.4924], ["Nb", "2e", 0.962, 0.25, 0.1077], ["Zn", "2e", 0.5588, 0.25, 0.8987]]}}, "values": {"formation_energy_eV_per_atom": 0.005, "energy_above_hull_meV_per_atom": 59, "cohesive_energy_eV_per_atom": 4.88, "band_gap_eV": 0.0, "states_at_fermi_level_per_eV_per_atom": 0.93, "unenhanced_sommerfeld_coefficient_mJ_per_K2_per_mol_of_atoms": 2.2, "density_g_per_cm3": 6.07, "volume_Å3_per_atom": 17.26, "magnetic_order": "antiferromagnetic", "kind_of_order_is_decided_in_this_method": true, "net_moment_μB_per_formula_unit": 0.0, "dimensions_of_bonding": 3, "is_polar": false, "nearest_neighbours_Å": {"Ti–Zn": 2.7, "Ti–Nb": 2.71, "Ti–Ti": 2.8}, "neighbours": {"Ti1": "7 Ti (1 at 2.80 and 6 at 3.19 to 3.34 Å) and 7 Nb at 2.82 to 2.89 Å", "Ti2 and Ti5": "4 Nb at 2.76 to 2.87 Å, 3 Zn at 2.78 to 2.87 Å and 7 Ti at 2.90 to 3.32 Å", "Ti3": "8 Ti at 2.80 to 2.93 Å, 4 Nb (1 at 3.09, 1 at 3.13 and 2 at 3.19 Å) and 2 Zn at 3.31 Å", "Ti4": "1 Zn at 2.70 Å, 4 Nb (1 at 2.71, 2 at 2.75 and 1 at 2.83 Å) and 9 Ti at 2.84 to 3.49 Å", "Ti6": "5 Nb at 2.75 to 2.89 Å, 1 Zn at 2.78 Å and 8 Ti at 2.85 to 3.34 Å", "Nb1": "8 Ti at 2.71 to 2.86 Å, 1 Zn at 3.18 Å and 5 Nb (2 at 3.26, 1 at 3.32 and 2 at 3.37 Å)", "Nb2": "11 Ti at 2.75 to 3.19 Å and 3 Nb (1 at 3.32 and 2 at 3.37 Å)", "Nb3": "9 Ti at 2.75 to 3.13 Å, 1 Zn at 3.16 Å and 4 Nb (2 at 3.26 and 2 at 3.32 Å)", "Zn": "10 Ti (8 at 2.70 to 2.87 and 2 at 3.31 Å) and 2 Nb at 3.16 and 3.18 Å"}, "shortest_distances_of_other_pairs_Å": {"Zn–Zn": 3.4}, "lowest_mixture_of_other_formulas": [{"formula": "Ti", "share_of_atoms": 0.4}, {"formula": "Ti2Zn", "space_group": "I4/mmm", "share_of_atoms": 0.3, "formation_energy_eV_per_atom": -0.18, "structure_is_from": "the Materials Project"}, {"formula": "Nb", "share_of_atoms": 0.3}], "energy_above_that_mixture_meV_per_atom": 59}, "notes_on_the_results": {"notes": ["DFT reaches this structure both by itself and after a learned potential has taken the relaxation's first steps. No distortion of lower symmetry was looked for, except any that an order of spins or orbitals brings, so the crystal may be unstable against one."]}, "run_times": {"relaxation_and_ground_state": ["The learned potential PET-MAD, first guess at the structure, which DFT may not use (20 atoms): 9 s on 4 vCPUs (AMD EPYC).", "r²SCAN single point, with its SCF unconverged (20 atoms, 32 k-points, spin-polarised): 9.0 min on 4 vCPUs (Intel Xeon).", "r²SCAN single point, 3 runs (20 atoms, spin-polarised): from 2.2 min (140 k-points, light settings) to 5.3 min (32 k-points) on 16 vCPUs (Intel Xeon), summing to 10 min.", "r²SCAN relaxation, 4 runs (spin-polarised): from 1.9 min (20 atoms, 50 k-points, 6 steps) to 4.7 min (20 atoms, 120 k-points, 13 steps) on 16 vCPUs (Intel Xeon), summing to 13 min.", "r²SCAN single point (20 atoms, 32 k-points, spin-polarised): 2.7 min on 4 vCPUs (Intel Xeon).", "r²SCAN single point, 71 runs: from 14 s (20 atoms, 140 k-points, light settings) to 4.6 min (20 atoms, 280 k-points, spin-polarised) on 16 vCPUs, summing to 1.9 h.", "r²SCAN single point with band energies (40 atoms, 140 k-points, bands at 117 k-points, spin-polarised): 7.0 min on 16 vCPUs (Intel Xeon).", "Together these used 40 vCPU-hours."]}}